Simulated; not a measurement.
{"formula": "RbZn4As2P", "space_group": "P4/mmm", "property": "electric field gradients and quadrupole couplings", "method": {"name": "r²SCAN", "program": "dft", "known_error": "In our tests on 74 crystals, 83 quadrupole couplings of various elements lay typically 10% from the measured ones, and within 25% four times in five, though small ones can be far off."}, "notes": ["The gradients are for atoms at rest. Vzz is the tensor's principal value of largest size. A coupling is the size of eQVzz/h, for the isotope's tabulated quadrupole moment Q (Stone, IAEA, INDC(NDS)-0833, 2021)."], "caution": "The crystal's structure or ground state is in some doubt; see the notes after the results.", "values": {"sites": {"Rb": {"Vzz_1e21_V_per_m2": -1.46, "asymmetry": 0.0, "isotope": "87Rb", "quadrupole_coupling_size_MHz": 4.71, "highest_NQR_line_MHz": 2.36}, "Zn": {"Vzz_1e21_V_per_m2": -4.95, "asymmetry": 0.53, "isotope": "67Zn", "quadrupole_coupling_size_MHz": 14.6, "highest_NQR_line_MHz": 4.17}, "As": {"Vzz_1e21_V_per_m2": -0.52, "asymmetry": 0.0, "Vzz_axis": "along c", "isotope": "75As", "quadrupole_coupling_size_MHz": 3.87, "highest_NQR_line_MHz": 1.94}, "P": {"Vzz_1e21_V_per_m2": -0.73, "asymmetry": 0.0}}}, "structure": {"cell": {"a": 4.107, "c": 10.291}, "sites": [["Rb", "1a", 0, 0, 0], ["Zn", "4i", 0, 0.5, 0.3485], ["As", "2h", 0.5, 0.5, 0.2138], ["P", "1b", 0, 0, 0.5]], "relaxed_in": "r²SCAN", "starting_structure": "a calculated one, made by putting other elements into a structure from the Materials Project or the Crystallography Open Database and relaxing it with the learned potential PET-OMat"}, "ground_state": {"method": "r²SCAN", "program": "dft", "energy_above_hull_meV_per_atom": 0, "magnetic_order": "none"}, "notes_on_the_results": {"notes": ["By Löwdin's projections, As's p orbital along the axis of Vzz holds 1.56 electrons, and the two across it 1.52 each on average. These counts move charge from anions to cations, so they compare only between sites with like neighbours, and to about 0.03 electron. In our tests an imbalance of under 0.2 electron followed the gradient poorly.", "The remaining notes are on the crystal's structure and ground state.", "In r²SCAN, a gap as narrow as this crystal's is often half the real one, or less."]}, "run_times": {"this_property": ["r²SCAN single point with electric field gradients (8 atoms, 256 k-points): 9 s on 4 vCPUs (Intel Xeon).", "r²SCAN single point (8 atoms, 256 k-points): 9 s on 4 vCPUs (AMD EPYC).", "Together these used 72 vCPU-seconds."]}}